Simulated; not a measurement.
{"material": "amorphous HfMgO₃ on GaN", "family": "amorphous insulators on GaN and silicon carbide", "design": {"channel": "GaN", "host": "Mg", "guest": "Hf", "share": 0.5, "nitrogen": 0}, "what": "one periodic stack of amorphous HfMgO₃ and GaN(0001), with two interfaces", "formula": "Ga120Hf23Mg23H18N120O78", "method": "Quenched from the melt with the learned potential PET-MAD, and partly relaxed in r²SCAN with the channel's inner planes held. The barriers use this stack's line-up, HSE06 edges for the channel, and dielectric-dependent PBE0 edges for the vibrating glass. The channel is two mirrored halves, whose backs are capped with hydrogen and face each other across a gap.", "check_against_measurements": {"summary": "Barriers for holes were compared with 18 photoemission values from three groups, mostly of simple oxides on GaN. A change of insulator within one group's values was 0.63 eV off, against 1.03 eV for predicting no change, but among the metal oxides alone it was hardly better than predicting no change. Barriers for electrons failed the same check (1.6 eV off, no better than no change), and oxynitrides, the interface's own dipole and the other properties are unchecked.", "properties": {"barrier for holes": {"bar": "missed, with an error in a change of 0.63 eV, where 0.5 was allowed and predicting no change gives 1.03", "least_change_taken_as_resolved": "0.65 eV"}}, "failed": {"barrier for electrons": "an error in a change of 1.63 eV, against a bar of 0.50 and 1.60 for predicting no change"}}, "known_limit": "Against 12 measured cases on GaN and SiC, ten of this method's conduction edges were within about 0.8 eV, as often high as low. MgO's was about 3 eV too low, and that of an oxide of Al and Ti 1.5 eV too high. So a change in the barrier for electrons between insulators was no better than predicting none.", "caveats": ["By our own rule, a cell is partly crystallised if its cations' strongest Bragg peak is over half a perfect crystal's. Glassy ones have 0.15 to 0.4 of it, and some lie between.", "The hybrid's gaps of these glasses can miss those of real films by about 2 eV either way. Silica's is 9.9 eV against a measured 8.9 (Afanas'ev and Stesmans, 2000), and MgO's barriers on GaN are 2.3 eV for holes and 0.1 for electrons, against a measured 1.2 and 2.8 (Supardan and colleagues, 2019)."], "against_photoemission": "This very pair wasn't compared. In the check's HfO₂ on GaN, the barrier for holes is 0.31 eV above the median of 2 series of measurements (whose values span 1.3 eV). In the check's MgO on GaN, the insulator's conduction edge over the channel's valence edge is 2.91 eV below one group's measured value, and the barrier for holes is 1.12 eV above one group's measured value. This design may miss by another amount.", "quench_ps": 13.8, "partly_crystallised": false, "strongest_bragg_peak_of_the_cations": 0.3, "barriers_ev": {"electrons": 1.394, "holes": 1.62}, "r2scan_gap_at_one_k_point_ev": 2.371, "largest_force_left_ev_angstrom": 0.067, "structure_from_learned_potential": {"lattice_angstrom": [[9.567, 5.524, 0.0], [-9.567, 5.524, 0.0], [0.0, 0.0, 46.662]], "sites_fractional": [["Ga", 0.0015, 0.4994, 0.6022], ["Ga", 0.17, 0.8324, 0.6002], ["Ga", 0.0027, 0.9989, 0.5998], ["Ga", 0.1681, 0.3319, 0.6012], ["Ga", 0.3337, 0.664, 0.6021], ["Ga", 0.3349, 0.1641, 0.6004], ["Ga", 0.5018, 0.4982, 0.6013], ["Ga", 0.667, 0.8299, 0.5999], ["Ga", 0.5031, 0.9999, 0.6007], ["Ga", 0.6696, 0.3335, 0.6032], ["Ga", 0.8341, 0.6636, 0.6003], ["Ga", 0.8358, 0.1682, 0.5999], ["N", 0.1692, 0.6656, 0.5874], ["N", 0.3357, 0.9994, 0.5869], ["N", 0.1689, 0.1663, 0.5873], ["N", 0.3352, 0.498, 0.588], ["N", 0.5003, 0.8308, 0.5879], ["N", 0.5011, 0.3322, 0.5881], ["N", 0.6665, 0.6635, 0.587], ["N", 0.8344, 0.9987, 0.5874], ["N", 0.669, 0.1672, 0.5873], ["N", 0.8348, 0.498, 0.5876], ["N", 0.0017, 0.8317, 0.5872], ["N", 0.0032, 0.333, 0.5874], ["Ga", 0.1668, 0.6661, 0.5458], ["Ga", 0.3336, 0.9999, 0.5453], ["Ga", 0.1673, 0.1671, 0.5454], ["Ga", 0.3337, 0.4999, 0.5459], ["Ga", 0.4995, 0.8328, 0.5458], ["Ga", 0.5007, 0.3334, 0.546], ["Ga", 0.6665, 0.6659, 0.5453], ["Ga", 0.8334, 0.0, 0.5454], ["Ga", 0.6668, 0.1672, 0.5457], ["Ga", 0.8335, 0.4992, 0.546], ["Ga", 0.0003, 0.8329, 0.5454], ["Ga", 0.0007, 0.3338, 0.5456], ["N", 0.0, 0.5, 0.5319], ["N", 0.1667, 0.8333, 0.5319], ["N", 0.0, 0.0, 0.5319], ["N", 0.1667, 0.3333, 0.5319], ["N", 0.3333, 0.6667, 0.5319], ["N", 0.3333, 0.1667, 0.5319], ["N", 0.5, 0.5, 0.5319], ["N", 0.6667, 0.8333, 0.5319], ["N", 0.5, 0.0, 0.5319], ["N", 0.6667, 0.3333, 0.5319], ["N", 0.8333, 0.6667, 0.5319], ["N", 0.8333, 0.1667, 0.5319], ["Ga", 0.0, 0.5, 0.49], ["Ga", 0.1667, 0.8333, 0.49], ["Ga", 0.0, 0.0, 0.49], ["Ga", 0.1667, 0.3333, 0.49], ["Ga", 0.3333, 0.6667, 0.49], ["Ga", 0.3333, 0.1667, 0.49], ["Ga", 0.5, 0.5, 0.49], ["Ga", 0.6667, 0.8333, 0.49], ["Ga", 0.5, 0.0, 0.49], ["Ga", 0.6667, 0.3333, 0.49], ["Ga", 0.8333, 0.6667, 0.49], ["Ga", 0.8333, 0.1667, 0.49], ["N", 0.1667, 0.6667, 0.4763], ["N", 0.3333, 1.0, 0.4763], ["N", 0.1667, 0.1667, 0.4763], ["N", 0.3333, 0.5, 0.4763], ["N", 0.5, 0.8333, 0.4763], ["N", 0.5, 0.3333, 0.4763], ["N", 0.6667, 0.6667, 0.4763], ["N", 0.8333, 1.0, 0.4763], ["N", 0.6667, 0.1667, 0.4763], ["N", 0.8333, 0.5, 0.4763], ["N", 0.0, 0.8333, 0.4763], ["N", 1.0, 0.3333, 0.4763], ["Ga", 0.1667, 0.6667, 0.4343], ["Ga", 0.3333, 1.0, 0.4343], ["Ga", 0.1667, 0.1667, 0.4343], ["Ga", 0.3333, 0.5, 0.4343], ["Ga", 0.5, 0.8333, 0.4343], ["Ga", 0.5, 0.3333, 0.4343], ["Ga", 0.6667, 0.6667, 0.4343], ["Ga", 0.8333, 1.0, 0.4343], ["Ga", 0.6667, 0.1667, 0.4343], ["Ga", 0.8333, 0.5, 0.4343], ["Ga", 0.0, 0.8333, 0.4343], ["Ga", 1.0, 0.3333, 0.4343], ["N", 0.0, 0.5, 0.4206], ["N", 0.1667, 0.8333, 0.4206], ["N", 0.0, 0.0, 0.4206], ["N", 0.1667, 0.3333, 0.4206], ["N", 0.3333, 0.6667, 0.4206], ["N", 0.3333, 0.1667, 0.4206], ["N", 0.5, 0.5, 0.4206], ["N", 0.6667, 0.8333, 0.4206], ["N", 0.5, 0.0, 0.4206], ["N", 0.6667, 0.3333, 0.4206], ["N", 0.8333, 0.6667, 0.4206], ["N", 0.8333, 0.1667, 0.4206], ["Ga", 0.0, 0.5, 0.3787], ["Ga", 0.1667, 0.8333, 0.3787], ["Ga", 0.0, 0.0, 0.3787], ["Ga", 0.1667, 0.3333, 0.3787], ["Ga", 0.3333, 0.6667, 0.3787], ["Ga", 0.3333, 0.1667, 0.3787], ["Ga", 0.5, 0.5, 0.3787], ["Ga", 0.6667, 0.8333, 0.3787], ["Ga", 0.5, 0.0, 0.3787], ["Ga", 0.6667, 0.3333, 0.3787], ["Ga", 0.8333, 0.6667, 0.3787], ["Ga", 0.8333, 0.1667, 0.3787], ["N", 0.1667, 0.6667, 0.3649], ["N", 0.3333, 1.0, 0.3649], ["N", 0.1667, 0.1667, 0.3649], ["N", 0.3333, 0.5, 0.3649], ["N", 0.5, 0.8333, 0.3649], ["N", 0.5, 0.3333, 0.3649], ["N", 0.6667, 0.6667, 0.3649], ["N", 0.8333, 1.0, 0.3649], ["N", 0.6667, 0.1667, 0.3649], ["N", 0.8333, 0.5, 0.3649], ["N", 0.0, 0.8333, 0.3649], ["N", 1.0, 0.3333, 0.3649], ["H", 0.3333, 1.0, 0.3431], ["H", 0.1667, 0.1667, 0.3431], ["H", 0.3333, 0.5, 0.3431], ["H", 0.5, 0.8333, 0.3431], ["H", 0.6667, 0.6667, 0.3431], ["H", 0.6667, 0.1667, 0.3431], ["H", 0.8333, 0.5, 0.3431], ["H", 0.0, 0.8333, 0.3431], ["H", 1.0, 0.3333, 0.3431], ["Ga", 0.9997, 0.4986, 0.0], ["Ga", 0.1645, 0.8306, 0.9995], ["Ga", 0.9993, 0.9991, 0.0001], ["Ga", 0.1687, 0.333, 0.0009], ["Ga", 0.3327, 0.6662, 0.9991], ["Ga", 0.334, 0.165, 0.0008], ["Ga", 0.5003, 0.5, 0.0004], ["Ga", 0.6667, 0.8324, 0.9998], ["Ga", 0.4995, 0.9989, 0.9995], ["Ga", 0.6667, 0.3323, 0.9996], ["Ga", 0.8341, 0.6663, 0.0001], ["Ga", 0.8302, 0.1637, 0.0016], ["N", 0.1666, 0.6643, 0.0135], ["N", 0.3333, 0.998, 0.0138], ["N", 0.1678, 0.1669, 0.014], ["N", 0.3345, 0.5011, 0.0136], ["N", 0.4994, 0.8314, 0.0133], ["N", 0.5007, 0.3337, 0.0136], ["N", 0.666, 0.6662, 0.0137], ["N", 0.8315, 0.9978, 0.0141], ["N", 0.6648, 0.1662, 0.0141], ["N", 0.8331, 0.4982, 0.0137], ["N", 0.9986, 0.832, 0.0142], ["N", 1.0, 0.3315, 0.0139], ["Ga", 0.1669, 0.6666, 0.0553], ["Ga", 0.3334, 0.9994, 0.0554], ["Ga", 0.1668, 0.1666, 0.0557], ["Ga", 0.3338, 0.5007, 0.0556], ["Ga", 0.5, 0.8331, 0.0552], ["Ga", 0.5004, 0.3335, 0.0556], ["Ga", 0.6669, 0.6669, 0.0555], ["Ga", 0.8332, 0.9993, 0.0557], ["Ga", 0.6661, 0.1666, 0.0557], ["Ga", 0.8333, 0.4998, 0.0554], ["Ga", 0.9999, 0.8331, 0.0555], ["Ga", 0.0002, 0.3335, 0.0557], ["N", 0.0, 0.5, 0.0694], ["N", 0.1667, 0.8333, 0.0694], ["N", 0.0, 0.0, 0.0694], ["N", 0.1667, 0.3333, 0.0694], ["N", 0.3333, 0.6667, 0.0694], ["N", 0.3333, 0.1667, 0.0694], ["N", 0.5, 0.5, 0.0694], ["N", 0.6667, 0.8333, 0.0694], ["N", 0.5, 0.0, 0.0694], ["N", 0.6667, 0.3333, 0.0694], ["N", 0.8333, 0.6667, 0.0694], ["N", 0.8333, 0.1667, 0.0694], ["Ga", 0.0, 0.5, 0.1113], ["Ga", 0.1667, 0.8333, 0.1113], ["Ga", 0.0, 0.0, 0.1113], ["Ga", 0.1667, 0.3333, 0.1113], ["Ga", 0.3333, 0.6667, 0.1113], ["Ga", 0.3333, 0.1667, 0.1113], ["Ga", 0.5, 0.5, 0.1113], ["Ga", 0.6667, 0.8333, 0.1113], ["Ga", 0.5, 0.0, 0.1113], ["Ga", 0.6667, 0.3333, 0.1113], ["Ga", 0.8333, 0.6667, 0.1113], ["Ga", 0.8333, 0.1667, 0.1113], ["N", 0.1667, 0.6667, 0.125], ["N", 0.3333, 1.0, 0.125], ["N", 0.1667, 0.1667, 0.125], ["N", 0.3333, 0.5, 0.125], ["N", 0.5, 0.8333, 0.125], ["N", 0.5, 0.3333, 0.125], ["N", 0.6667, 0.6667, 0.125], ["N", 0.8333, 1.0, 0.125], ["N", 0.6667, 0.1667, 0.125], ["N", 0.8333, 0.5, 0.125], ["N", 0.0, 0.8333, 0.125], ["N", 1.0, 0.3333, 0.125], ["Ga", 0.1667, 0.6667, 0.167], ["Ga", 0.3333, 1.0, 0.167], ["Ga", 0.1667, 0.1667, 0.167], ["Ga", 0.3333, 0.5, 0.167], ["Ga", 0.5, 0.8333, 0.167], ["Ga", 0.5, 0.3333, 0.167], ["Ga", 0.6667, 0.6667, 0.167], ["Ga", 0.8333, 1.0, 0.167], ["Ga", 0.6667, 0.1667, 0.167], ["Ga", 0.8333, 0.5, 0.167], ["Ga", 0.0, 0.8333, 0.167], ["Ga", 1.0, 0.3333, 0.167], ["N", 0.0, 0.5, 0.1807], ["N", 0.1667, 0.8333, 0.1807], ["N", 0.0, 0.0, 0.1807], ["N", 0.1667, 0.3333, 0.1807], ["N", 0.3333, 0.6667, 0.1807], ["N", 0.3333, 0.1667, 0.1807], ["N", 0.5, 0.5, 0.1807], ["N", 0.6667, 0.8333, 0.1807], ["N", 0.5, 0.0, 0.1807], ["N", 0.6667, 0.3333, 0.1807], ["N", 0.8333, 0.6667, 0.1807], ["N", 0.8333, 0.1667, 0.1807], ["Ga", 0.0, 0.5, 0.2226], ["Ga", 0.1667, 0.8333, 0.2226], ["Ga", 0.0, 0.0, 0.2226], ["Ga", 0.1667, 0.3333, 0.2226], ["Ga", 0.3333, 0.6667, 0.2226], ["Ga", 0.3333, 0.1667, 0.2226], ["Ga", 0.5, 0.5, 0.2226], ["Ga", 0.6667, 0.8333, 0.2226], ["Ga", 0.5, 0.0, 0.2226], ["Ga", 0.6667, 0.3333, 0.2226], ["Ga", 0.8333, 0.6667, 0.2226], ["Ga", 0.8333, 0.1667, 0.2226], ["N", 0.1667, 0.6667, 0.2364], ["N", 0.3333, 1.0, 0.2364], ["N", 0.1667, 0.1667, 0.2364], ["N", 0.3333, 0.5, 0.2364], ["N", 0.5, 0.8333, 0.2364], ["N", 0.5, 0.3333, 0.2364], ["N", 0.6667, 0.6667, 0.2364], ["N", 0.8333, 1.0, 0.2364], ["N", 0.6667, 0.1667, 0.2364], ["N", 0.8333, 0.5, 0.2364], ["N", 0.0, 0.8333, 0.2364], ["N", 1.0, 0.3333, 0.2364], ["H", 0.3333, 1.0, 0.2582], ["H", 0.1667, 0.1667, 0.2582], ["H", 0.3333, 0.5, 0.2582], ["H", 0.5, 0.8333, 0.2582], ["H", 0.6667, 0.6667, 0.2582], ["H", 0.6667, 0.1667, 0.2582], ["H", 0.8333, 0.5, 0.2582], ["H", 0.0, 0.8333, 0.2582], ["H", 1.0, 0.3333, 0.2582], ["Mg", 0.3522, 0.9998, 0.8935], ["Mg", 0.6951, 0.8522, 0.7595], ["O", 0.472, 0.3892, 0.7642], ["O", 0.7139, 0.6867, 0.7533], ["Hf", 0.5295, 0.1323, 0.8292], ["Mg", 0.9108, 0.7835, 0.7778], ["O", 0.9021, 0.2637, 0.7469], ["O", 0.6809, 0.0104, 0.6859], ["O", 0.6581, 0.3249, 0.9595], ["O", 0.3236, 0.6421, 0.6416], ["O", 0.3367, 0.164, 0.961], ["Hf", 0.8189, 0.1209, 0.8821], ["O", 0.4265, 0.008, 0.798], ["Hf", 0.4813, 0.3106, 0.9355], ["Hf", 0.987, 0.8035, 0.8943], ["O", 0.859, 0.0033, 0.7386], ["O", 0.6589, 0.3259, 0.6416], ["O", 0.8312, 0.819, 0.9126], ["Mg", 0.6626, 0.1654, 0.9375], ["O", 0.5961, 0.8385, 0.7989], ["Mg", 0.4465, 0.8885, 0.7713], ["O", 0.5193, 0.1958, 0.9068], ["O", 0.1758, 0.8348, 0.6399], ["O", 0.3349, 0.6701, 0.9586], ["O", 0.3421, 0.331, 0.6848], ["Hf", 0.1427, 0.797, 0.7189], ["O", 0.9926, 0.4891, 0.96], ["Mg", 0.8309, 0.4947, 0.9395], ["Hf", 0.8268, 0.0007, 0.6624], ["Hf", 0.283, 0.3839, 0.7759], ["Hf", 0.583, 0.4316, 0.8071], ["O", 0.1575, 0.9803, 0.6886], ["O", 0.0114, 0.6768, 0.6857], ["O", 0.3622, 0.9986, 0.852], ["O", 0.3137, 0.8296, 0.6906], ["O", 0.8307, 0.1635, 0.9617], ["O", 0.006, 0.0085, 0.9615], ["Hf", 0.3368, 0.5061, 0.6687], ["Mg", 0.5096, 0.3249, 0.6645], ["Hf", 0.9973, 0.4793, 0.8824], ["O", 0.2645, 0.8044, 0.7506], ["O", 0.8252, 0.4702, 0.8616], ["O", 0.7539, 0.4417, 0.742], ["Hf", 0.7601, 0.9886, 0.8205], ["Mg", 0.1638, 0.9993, 0.9464], ["Hf", 0.1411, 0.6326, 0.7755], ["O", 0.6827, 0.5148, 0.6934], ["O", 0.7698, 0.5987, 0.8066], ["O", 0.3555, 0.3553, 0.9132], ["O", 0.5347, 0.3195, 0.8433], ["Mg", 0.0041, 0.8238, 0.6588], ["O", 0.0205, 0.8465, 0.7406], ["O", 0.0087, 0.0039, 0.64], ["O", 0.9782, 0.7785, 0.8531], ["Mg", 0.6711, 0.1771, 0.6634], ["Mg", 0.9998, 0.3396, 0.6619], ["O", 0.1729, 0.3233, 0.642], ["O", 0.163, 0.9625, 0.9052], ["Hf", 0.6802, 0.6687, 0.6651], ["O", 0.5214, 0.9977, 0.9606], ["O", 0.157, 0.8302, 0.961], ["O", 0.3401, 0.8321, 0.9121], ["O", 0.4296, 0.4958, 0.809], ["Mg", 0.5036, 0.8412, 0.7017], ["Mg", 0.1691, 0.6914, 0.9374], ["O", 0.5791, 0.9197, 0.7404], ["Hf", 0.1757, 0.1646, 0.6671], ["Mg", 0.8492, 0.9899, 0.9397], ["Mg", 0.2598, 0.8634, 0.821], ["Hf", 0.9379, 0.6123, 0.83], ["O", 0.493, 0.4957, 0.9596], ["O", 0.8418, 0.1678, 0.6402], ["O", 0.1215, 0.2804, 0.8014], ["O", 0.5087, 0.6577, 0.6904], ["O", 0.842, 0.3266, 0.9127], ["O", 0.1472, 0.4827, 0.9125], ["Mg", 0.9771, 0.9606, 0.7149], ["Mg", 0.9996, 0.3383, 0.8212], ["O", 0.0697, 0.7528, 0.7978], ["Mg", 0.7583, 0.0978, 0.7229], ["O", 0.9996, 0.1332, 0.6873], ["O", 0.8298, 0.676, 0.6396], ["O", 0.4988, 0.159, 0.6858], ["O", 0.036, 0.5768, 0.7333], ["Hf", 0.8665, 0.4924, 0.7039], ["O", 0.5021, 0.0073, 0.6399], ["O", 0.1737, 0.3588, 0.9609], ["O", 0.1648, 0.4726, 0.6895], ["O", 0.8358, 0.9843, 0.858], ["O", 0.8058, 0.6401, 0.9613], ["O", 0.3028, 0.7194, 0.8027], ["O", 0.97, 0.4733, 0.7975], ["O", 0.5092, 0.5055, 0.6424], ["Hf", 0.9936, 0.3153, 0.9397], ["O", 0.8459, 0.3186, 0.6904], ["O", 0.6656, 0.0087, 0.912], ["O", 0.6382, 0.2911, 0.7961], ["O", 0.6624, 0.4909, 0.9143], ["O", 0.0979, 0.5985, 0.8494], ["O", 0.1501, 0.247, 0.7463], ["Hf", 0.6746, 0.6629, 0.9347], ["O", 0.0171, 0.4979, 0.6406], ["Mg", 0.439, 0.6715, 0.8126], ["Hf", 0.6217, 0.5068, 0.7359], ["Hf", 0.4976, 0.8457, 0.933], ["Mg", 0.8069, 0.3336, 0.7741], ["O", 0.2328, 0.5168, 0.76], ["Hf", 0.3259, 0.4959, 0.9316], ["Mg", 0.1655, 0.6623, 0.6598], ["O", 0.9574, 0.3015, 0.8613], ["O", 0.5019, 0.6678, 0.9163], ["O", 0.9956, 0.6361, 0.9099], ["O", 0.8827, 0.9498, 0.7919], ["O", 0.6719, 0.8277, 0.9592], ["O", 0.3244, 0.1512, 0.6411], ["Hf", 0.3542, 0.9984, 0.6652], ["Hf", 0.9694, 0.1441, 0.7693], ["O", 0.6826, 0.827, 0.6399], ["Mg", 0.0917, 0.3991, 0.7278], ["Mg", 0.6406, 0.3714, 0.8805], ["O", 0.6689, 0.0852, 0.8457], ["O", 0.8439, 0.1715, 0.7995], ["O", 0.8405, 0.8388, 0.6848], ["O", 0.9573, 0.1545, 0.913]]}, "structure_after_r2scan": {"lattice_angstrom": [[9.567, 5.524, 0.0], [-9.567, 5.524, 0.0], [0.0, 0.0, 46.662]], "sites_fractional": [["Ga", 0.0016, 0.5008, 0.6023], ["Ga", 0.1697, 0.8335, 0.6003], ["Ga", 0.0024, 0.0003, 0.6001], ["Ga", 0.168, 0.3332, 0.6014], ["Ga", 0.3333, 0.665, 0.6021], ["Ga", 0.3345, 0.1652, 0.6005], ["Ga", 0.5016, 0.4997, 0.6014], ["Ga", 0.667, 0.8315, 0.6], ["Ga", 0.5028, 0.0008, 0.6007], ["Ga", 0.6687, 0.3343, 0.6029], ["Ga", 0.8339, 0.6647, 0.6005], ["Ga", 0.8357, 0.1696, 0.6], ["N", 0.1693, 0.667, 0.5874], ["N", 0.3357, 0.0007, 0.587], ["N", 0.1688, 0.1675, 0.5874], ["N", 0.3349, 0.4992, 0.588], ["N", 0.5001, 0.8317, 0.588], ["N", 0.5005, 0.3334, 0.588], ["N", 0.6665, 0.665, 0.5871], ["N", 0.8345, 0.0002, 0.5875], ["N", 0.6689, 0.168, 0.5873], ["N", 0.8347, 0.4993, 0.5877], ["N", 0.0016, 0.8331, 0.5873], ["N", 0.0034, 0.3343, 0.5874], ["Ga", 0.1669, 0.6664, 0.5459], ["Ga", 0.3336, 0.0001, 0.5454], ["Ga", 0.1672, 0.1673, 0.5456], ["Ga", 0.3336, 0.5, 0.546], ["Ga", 0.4994, 0.8329, 0.5459], ["Ga", 0.5005, 0.3336, 0.546], ["Ga", 0.6665, 0.6661, 0.5455], ["Ga", 0.8335, 0.0003, 0.5455], ["Ga", 0.6669, 0.1674, 0.5458], ["Ga", 0.8335, 0.4995, 0.5461], ["Ga", 0.0002, 0.833, 0.5455], ["Ga", 0.0008, 0.334, 0.5458], ["N", 0.0, 0.5, 0.5319], ["N", 0.1667, 0.8333, 0.5319], ["N", 0.0, 0.0, 0.5319], ["N", 0.1667, 0.3333, 0.5319], ["N", 0.3333, 0.6667, 0.5319], ["N", 0.3333, 0.1667, 0.5319], ["N", 0.5, 0.5, 0.5319], ["N", 0.6667, 0.8333, 0.5319], ["N", 0.5, 0.0, 0.5319], ["N", 0.6667, 0.3333, 0.5319], ["N", 0.8333, 0.6667, 0.5319], ["N", 0.8333, 0.1667, 0.5319], ["Ga", 0.0, 0.5, 0.49], ["Ga", 0.1667, 0.8333, 0.49], ["Ga", 0.0, 0.0, 0.49], ["Ga", 0.1667, 0.3333, 0.49], ["Ga", 0.3333, 0.6667, 0.49], ["Ga", 0.3333, 0.1667, 0.49], ["Ga", 0.5, 0.5, 0.49], ["Ga", 0.6667, 0.8333, 0.49], ["Ga", 0.5, 0.0, 0.49], ["Ga", 0.6667, 0.3333, 0.49], ["Ga", 0.8333, 0.6667, 0.49], ["Ga", 0.8333, 0.1667, 0.49], ["N", 0.1667, 0.6667, 0.4763], ["N", 0.3333, 1.0, 0.4763], ["N", 0.1667, 0.1667, 0.4763], ["N", 0.3333, 0.5, 0.4763], ["N", 0.5, 0.8333, 0.4763], ["N", 0.5, 0.3333, 0.4763], ["N", 0.6667, 0.6667, 0.4763], ["N", 0.8333, 1.0, 0.4763], ["N", 0.6667, 0.1667, 0.4763], ["N", 0.8333, 0.5, 0.4763], ["N", 0.0, 0.8333, 0.4763], ["N", 1.0, 0.3333, 0.4763], ["Ga", 0.1667, 0.6667, 0.4343], ["Ga", 0.3333, 1.0, 0.4343], ["Ga", 0.1667, 0.1667, 0.4343], ["Ga", 0.3333, 0.5, 0.4343], ["Ga", 0.5, 0.8333, 0.4343], ["Ga", 0.5, 0.3333, 0.4343], ["Ga", 0.6667, 0.6667, 0.4343], ["Ga", 0.8333, 1.0, 0.4343], ["Ga", 0.6667, 0.1667, 0.4343], ["Ga", 0.8333, 0.5, 0.4343], ["Ga", 0.0, 0.8333, 0.4343], ["Ga", 1.0, 0.3333, 0.4343], ["N", 0.0, 0.5, 0.4206], ["N", 0.1667, 0.8333, 0.4206], ["N", 0.0, 0.0, 0.4206], ["N", 0.1667, 0.3333, 0.4206], ["N", 0.3333, 0.6667, 0.4206], ["N", 0.3333, 0.1667, 0.4206], ["N", 0.5, 0.5, 0.4206], ["N", 0.6667, 0.8333, 0.4206], ["N", 0.5, 0.0, 0.4206], ["N", 0.6667, 0.3333, 0.4206], ["N", 0.8333, 0.6667, 0.4206], ["N", 0.8333, 0.1667, 0.4206], ["Ga", 0.0, 0.5, 0.3787], ["Ga", 0.1667, 0.8333, 0.3787], ["Ga", 0.0, 0.0, 0.3787], ["Ga", 0.1667, 0.3333, 0.3787], ["Ga", 0.3333, 0.6667, 0.3787], ["Ga", 0.3333, 0.1667, 0.3787], ["Ga", 0.5, 0.5, 0.3787], ["Ga", 0.6667, 0.8333, 0.3787], ["Ga", 0.5, 0.0, 0.3787], ["Ga", 0.6667, 0.3333, 0.3787], ["Ga", 0.8333, 0.6667, 0.3787], ["Ga", 0.8333, 0.1667, 0.3787], ["N", 0.1667, 0.6667, 0.3649], ["N", 0.3333, 1.0, 0.3649], ["N", 0.1667, 0.1667, 0.3649], ["N", 0.3333, 0.5, 0.3649], ["N", 0.5, 0.8333, 0.3649], ["N", 0.5, 0.3333, 0.3649], ["N", 0.6667, 0.6667, 0.3649], ["N", 0.8333, 1.0, 0.3649], ["N", 0.6667, 0.1667, 0.3649], ["N", 0.8333, 0.5, 0.3649], ["N", 0.0, 0.8333, 0.3649], ["N", 1.0, 0.3333, 0.3649], ["H", 0.3333, 1.0, 0.3431], ["H", 0.1667, 0.1667, 0.3431], ["H", 0.3333, 0.5, 0.3431], ["H", 0.5, 0.8333, 0.3431], ["H", 0.6667, 0.6667, 0.3431], ["H", 0.6667, 0.1667, 0.3431], ["H", 0.8333, 0.5, 0.3431], ["H", 0.0, 0.8333, 0.3431], ["H", 1.0, 0.3333, 0.3431], ["Ga", 0.9983, 0.5001, 0.0001], ["Ga", 0.1636, 0.8322, 0.9997], ["Ga", 0.9977, 0.0002, 0.0002], ["Ga", 0.1672, 0.3343, 0.0008], ["Ga", 0.3317, 0.6679, 0.9992], ["Ga", 0.333, 0.1664, 0.0009], ["Ga", 0.4989, 0.5014, 0.0005], ["Ga", 0.6655, 0.8339, 0.9998], ["Ga", 0.4986, 0.0003, 0.9997], ["Ga", 0.6653, 0.3337, 0.9997], ["Ga", 0.8324, 0.6674, 0.0002], ["Ga", 0.8293, 0.1653, 0.0016], ["N", 0.1656, 0.6657, 0.0135], ["N", 0.3326, 0.9996, 0.0138], ["N", 0.1668, 0.1683, 0.0139], ["N", 0.3331, 0.5023, 0.0135], ["N", 0.4985, 0.8328, 0.0133], ["N", 0.4996, 0.3352, 0.0136], ["N", 0.6647, 0.6675, 0.0138], ["N", 0.8304, 0.9992, 0.0141], ["N", 0.664, 0.1677, 0.0141], ["N", 0.8319, 0.4996, 0.0137], ["N", 0.9974, 0.833, 0.0142], ["N", 0.9991, 0.3331, 0.0138], ["Ga", 0.1667, 0.6667, 0.0553], ["Ga", 0.3333, 0.9997, 0.0555], ["Ga", 0.1666, 0.1668, 0.0556], ["Ga", 0.3335, 0.5008, 0.0555], ["Ga", 0.4999, 0.8332, 0.0552], ["Ga", 0.5002, 0.3337, 0.0555], ["Ga", 0.6667, 0.6671, 0.0555], ["Ga", 0.833, 0.9995, 0.0557], ["Ga", 0.6659, 0.1668, 0.0557], ["Ga", 0.8332, 0.5, 0.0554], ["Ga", 0.9997, 0.8332, 0.0555], ["Ga", 0.0, 0.3336, 0.0556], ["N", 0.0, 0.5, 0.0694], ["N", 0.1667, 0.8333, 0.0694], ["N", 0.0, 0.0, 0.0694], ["N", 0.1667, 0.3333, 0.0694], ["N", 0.3333, 0.6667, 0.0694], ["N", 0.3333, 0.1667, 0.0694], ["N", 0.5, 0.5, 0.0694], ["N", 0.6667, 0.8333, 0.0694], ["N", 0.5, 0.0, 0.0694], ["N", 0.6667, 0.3333, 0.0694], ["N", 0.8333, 0.6667, 0.0694], ["N", 0.8333, 0.1667, 0.0694], ["Ga", 0.0, 0.5, 0.1113], ["Ga", 0.1667, 0.8333, 0.1113], ["Ga", 0.0, 0.0, 0.1113], ["Ga", 0.1667, 0.3333, 0.1113], ["Ga", 0.3333, 0.6667, 0.1113], ["Ga", 0.3333, 0.1667, 0.1113], ["Ga", 0.5, 0.5, 0.1113], ["Ga", 0.6667, 0.8333, 0.1113], ["Ga", 0.5, 0.0, 0.1113], ["Ga", 0.6667, 0.3333, 0.1113], ["Ga", 0.8333, 0.6667, 0.1113], ["Ga", 0.8333, 0.1667, 0.1113], ["N", 0.1667, 0.6667, 0.125], ["N", 0.3333, 1.0, 0.125], ["N", 0.1667, 0.1667, 0.125], ["N", 0.3333, 0.5, 0.125], ["N", 0.5, 0.8333, 0.125], ["N", 0.5, 0.3333, 0.125], ["N", 0.6667, 0.6667, 0.125], ["N", 0.8333, 1.0, 0.125], ["N", 0.6667, 0.1667, 0.125], ["N", 0.8333, 0.5, 0.125], ["N", 0.0, 0.8333, 0.125], ["N", 1.0, 0.3333, 0.125], ["Ga", 0.1667, 0.6667, 0.167], ["Ga", 0.3333, 1.0, 0.167], ["Ga", 0.1667, 0.1667, 0.167], ["Ga", 0.3333, 0.5, 0.167], ["Ga", 0.5, 0.8333, 0.167], ["Ga", 0.5, 0.3333, 0.167], ["Ga", 0.6667, 0.6667, 0.167], ["Ga", 0.8333, 1.0, 0.167], ["Ga", 0.6667, 0.1667, 0.167], ["Ga", 0.8333, 0.5, 0.167], ["Ga", 0.0, 0.8333, 0.167], ["Ga", 1.0, 0.3333, 0.167], ["N", 0.0, 0.5, 0.1807], ["N", 0.1667, 0.8333, 0.1807], ["N", 0.0, 0.0, 0.1807], ["N", 0.1667, 0.3333, 0.1807], ["N", 0.3333, 0.6667, 0.1807], ["N", 0.3333, 0.1667, 0.1807], ["N", 0.5, 0.5, 0.1807], ["N", 0.6667, 0.8333, 0.1807], ["N", 0.5, 0.0, 0.1807], ["N", 0.6667, 0.3333, 0.1807], ["N", 0.8333, 0.6667, 0.1807], ["N", 0.8333, 0.1667, 0.1807], ["Ga", 0.0, 0.5, 0.2226], ["Ga", 0.1667, 0.8333, 0.2226], ["Ga", 0.0, 0.0, 0.2226], ["Ga", 0.1667, 0.3333, 0.2226], ["Ga", 0.3333, 0.6667, 0.2226], ["Ga", 0.3333, 0.1667, 0.2226], ["Ga", 0.5, 0.5, 0.2226], ["Ga", 0.6667, 0.8333, 0.2226], ["Ga", 0.5, 0.0, 0.2226], ["Ga", 0.6667, 0.3333, 0.2226], ["Ga", 0.8333, 0.6667, 0.2226], ["Ga", 0.8333, 0.1667, 0.2226], ["N", 0.1667, 0.6667, 0.2364], ["N", 0.3333, 1.0, 0.2364], ["N", 0.1667, 0.1667, 0.2364], ["N", 0.3333, 0.5, 0.2364], ["N", 0.5, 0.8333, 0.2364], ["N", 0.5, 0.3333, 0.2364], ["N", 0.6667, 0.6667, 0.2364], ["N", 0.8333, 1.0, 0.2364], ["N", 0.6667, 0.1667, 0.2364], ["N", 0.8333, 0.5, 0.2364], ["N", 0.0, 0.8333, 0.2364], ["N", 1.0, 0.3333, 0.2364], ["H", 0.3333, 1.0, 0.2582], ["H", 0.1667, 0.1667, 0.2582], ["H", 0.3333, 0.5, 0.2582], ["H", 0.5, 0.8333, 0.2582], ["H", 0.6667, 0.6667, 0.2582], ["H", 0.6667, 0.1667, 0.2582], ["H", 0.8333, 0.5, 0.2582], ["H", 0.0, 0.8333, 0.2582], ["H", 1.0, 0.3333, 0.2582], ["Mg", 0.3496, 0.0048, 0.8935], ["Mg", 0.6933, 0.8607, 0.7602], ["O", 0.4712, 0.4013, 0.7638], ["O", 0.7125, 0.6957, 0.7533], ["Hf", 0.5244, 0.1399, 0.8293], ["Mg", 0.9091, 0.7927, 0.7776], ["O", 0.8975, 0.2722, 0.7472], ["O", 0.6804, 0.0147, 0.6861], ["O", 0.6549, 0.3279, 0.9597], ["O", 0.3231, 0.644, 0.6416], ["O", 0.3345, 0.1675, 0.9611], ["Hf", 0.815, 0.1257, 0.8818], ["O", 0.4207, 0.0171, 0.798], ["Hf", 0.4782, 0.3144, 0.9355], ["Hf", 0.9853, 0.8092, 0.8944], ["O", 0.8557, 0.0122, 0.7386], ["O", 0.6558, 0.3264, 0.6413], ["O", 0.8281, 0.8219, 0.9126], ["Mg", 0.6597, 0.1689, 0.9376], ["O", 0.5899, 0.8464, 0.7992], ["Mg", 0.4429, 0.8961, 0.7719], ["O", 0.5163, 0.1998, 0.9069], ["O", 0.1752, 0.8374, 0.64], ["O", 0.3337, 0.6736, 0.9587], ["O", 0.3425, 0.3345, 0.6849], ["Hf", 0.1415, 0.8043, 0.7188], ["O", 0.9893, 0.4919, 0.9602], ["Mg", 0.828, 0.498, 0.9395], ["Hf", 0.826, 0.0046, 0.6627], ["Hf", 0.2801, 0.3925, 0.776], ["Hf", 0.5763, 0.438, 0.8073], ["O", 0.1591, 0.9846, 0.6886], ["O", 0.009, 0.6805, 0.6858], ["O", 0.3585, 0.0064, 0.8522], ["O", 0.313, 0.8326, 0.6908], ["O", 0.8293, 0.1669, 0.9618], ["O", 0.0022, 0.0089, 0.9616], ["Hf", 0.3366, 0.5091, 0.669], ["Mg", 0.5095, 0.3279, 0.6647], ["Hf", 0.9938, 0.4852, 0.8824], ["O", 0.2611, 0.8131, 0.751], ["O", 0.8214, 0.4773, 0.8618], ["O", 0.752, 0.452, 0.7425], ["Hf", 0.7556, 0.9958, 0.8204], ["Mg", 0.1617, 0.0019, 0.9466], ["Hf", 0.1376, 0.6419, 0.7758], ["O", 0.6839, 0.5201, 0.6932], ["O", 0.7625, 0.6033, 0.8078], ["O", 0.3528, 0.3593, 0.9131], ["O", 0.5286, 0.3257, 0.8435], ["Mg", 0.0033, 0.8275, 0.6591], ["O", 0.0184, 0.853, 0.7403], ["O", 0.0082, 0.0072, 0.6401], ["O", 0.9799, 0.7866, 0.8533], ["Mg", 0.6703, 0.1803, 0.6633], ["Mg", 0.9994, 0.3438, 0.6623], ["O", 0.1733, 0.3261, 0.6421], ["O", 0.1605, 0.9664, 0.9056], ["Hf", 0.68, 0.6724, 0.6651], ["O", 0.5195, 0.0001, 0.9608], ["O", 0.1573, 0.834, 0.9613], ["O", 0.3382, 0.8355, 0.9119], ["O", 0.4247, 0.5038, 0.8092], ["Mg", 0.5028, 0.845, 0.7022], ["Mg", 0.167, 0.6952, 0.9373], ["O", 0.575, 0.9251, 0.7409], ["Hf", 0.1759, 0.1679, 0.6674], ["Mg", 0.847, 0.9936, 0.9395], ["Mg", 0.2544, 0.8729, 0.8212], ["Hf", 0.9332, 0.6185, 0.8301], ["O", 0.49, 0.4987, 0.9598], ["O", 0.8419, 0.1712, 0.6402], ["O", 0.1185, 0.2891, 0.8013], ["O", 0.5085, 0.6598, 0.691], ["O", 0.8391, 0.3322, 0.913], ["O", 0.1445, 0.487, 0.9125], ["Mg", 0.9724, 0.9666, 0.7153], ["Mg", 0.9971, 0.3467, 0.8214], ["O", 0.0639, 0.7605, 0.7977], ["Mg", 0.7528, 0.1039, 0.7234], ["O", 0.9995, 0.137, 0.6874], ["O", 0.8294, 0.6796, 0.6397], ["O", 0.498, 0.1615, 0.6859], ["O", 0.0345, 0.5829, 0.7337], ["Hf", 0.8648, 0.4982, 0.7046], ["O", 0.5011, 0.0091, 0.6398], ["O", 0.1702, 0.3613, 0.9609], ["O", 0.165, 0.4779, 0.6897], ["O", 0.8308, 0.9895, 0.8578], ["O", 0.8016, 0.642, 0.9615], ["O", 0.2977, 0.7283, 0.8034], ["O", 0.9659, 0.482, 0.7978], ["O", 0.5089, 0.5094, 0.6423], ["Hf", 0.9903, 0.3189, 0.9395], ["O", 0.8444, 0.3251, 0.6905], ["O", 0.6626, 0.0129, 0.912], ["O", 0.6322, 0.2981, 0.7961], ["O", 0.6588, 0.4948, 0.9144], ["O", 0.0929, 0.6023, 0.8494], ["O", 0.1463, 0.2567, 0.7462], ["Hf", 0.6719, 0.6666, 0.9347], ["O", 0.0176, 0.5009, 0.6405], ["Mg", 0.4331, 0.6793, 0.814], ["Hf", 0.6198, 0.5168, 0.7355], ["Hf", 0.4953, 0.8494, 0.9328], ["Mg", 0.8022, 0.3433, 0.7743], ["O", 0.2308, 0.5267, 0.7607], ["Hf", 0.3228, 0.4991, 0.9316], ["Mg", 0.1649, 0.6647, 0.6602], ["O", 0.953, 0.307, 0.8615], ["O", 0.499, 0.6711, 0.9161], ["O", 0.9932, 0.6423, 0.9101], ["O", 0.8772, 0.9572, 0.7916], ["O", 0.6692, 0.8305, 0.9593], ["O", 0.3233, 0.1535, 0.641], ["Hf", 0.354, 0.0011, 0.6652], ["Hf", 0.9662, 0.1542, 0.7695], ["O", 0.683, 0.8312, 0.64], ["Mg", 0.0899, 0.409, 0.7284], ["Mg", 0.6358, 0.3772, 0.8803], ["O", 0.6649, 0.0933, 0.8458], ["O", 0.8404, 0.1794, 0.7999], ["O", 0.839, 0.8426, 0.685], ["O", 0.9534, 0.1585, 0.9128]]}, "definitions": "The barrier for holes is the channel's valence edge less the insulator's, and that for electrons is the insulator's conduction edge less the channel's. By our own rule, the glass's valence edge passes over one filled level for every 20 anions, which in oxides usually puts it 0.2 to 0.7 eV under the highest, and with nitrogen can put it further. Its conduction edge passes over up to as many empty levels that are spread over fewer than ten atoms.", "run_times": ["r²SCAN and HSE06 on the channel's crystal (4 atoms): 11 s on 16 vCPUs (Intel Xeon).", "melt, quench and vibrations of the glass with PET-MAD, 6 runs (110 atoms): 1,648 to 2,528 s each on 4 vCPUs (AMD EPYC).", "r²SCAN relaxation of the glass in the DFT code, 6 runs (110 atoms): 123 to 495 s each on 16 vCPUs (AMD EPYC, Intel Xeon).", "levels of the glass in the DFT code, once with HSE06 and twice with dielectric-dependent PBE0, 6 runs (110 atoms): 381 to 506 s each on 16 vCPUs (AMD EPYC).", "melt and quench of the insulator on the channel with PET-MAD, 10 runs (292 atoms): 868 to 1,559 s each on 16 vCPUs (AMD EPYC, Intel Xeon).", "r²SCAN relaxation of the stack in the DFT code, 10 runs (382 atoms): 396 to 1,047 s each on 16 vCPUs (AMD EPYC, Intel Xeon)."]}